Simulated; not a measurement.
{"formula": "Rb2LuScS4", "space_group": "P-3m1", "property": "lattice thermal conductivity", "of": {"temperature_K": 300}, "method": {"name": "the phonons' Boltzmann equation with three-phonon, four-phonon and isotope scattering, and wave-like tunnelling between branches, on forces from r²SCAN+rVV10", "program": "The DFT code, phono3py 4.13 and FourPhonon 1.3, with our own scripts for the force constants", "known_error": "In our test of r²SCAN near 300 K on 44 crystals that are bonded in three dimensions, it lay typically 13% above single crystals' measured values and 50% above polycrystals', and one in ten was off by a factor of 2."}, "notes": ["Lu and Sc are ordered here on sites with like surroundings, over which a real sample may mix them at random. The conductivity is the ordered model's. Scattering by disorder is left out, so the disordered alloy's may be several times lower, above all where it mixes unlike masses.", "The conductivity is a mean over directions, for the perfect lattice as it is at 0 K, whether or not that survives to this temperature.", "The force constants were fitted to the forces in 108 randomly displaced supercells, with Born charges found by perturbation theory with r²SCAN.", "The strongest bonds set the cubic forces' share, which says little of a loosely held atom.", "The carriers' medians are weighted by the heat that each mode carries, and that of the free path needn't be the product of the other two. These medians follow whichever modes still carry the heat, so more scattering can raise them.", "The carriers' speed along a direction is only its part that way, and the figures that name no direction are of the mean.", "Branches are counted from the lowest at each wavevector.", "The phonons' mesh has 1,445 wavevectors, and a listed mode's share of the heat is that of all its equivalent wavevectors together. The modes nearest Γ also stand for the longer waves that the mesh misses, so their shares, and those of the lowest frequencies, depend on the mesh.", "Tunnelling between branches is in the conductivity, and is left out of the shares of the heat and of the medians.", "An element's sites are numbered in the order in which the structure lists them.", "Wavevectors q are in the reciprocal axes of the conventional cell.", "The remaining notes are on the crystal's structure and ground state.", "The gap in r²SCAN+rVV10 is typically 20 to 30% too narrow, by our tests."], "structure": {"cell": {"a": 3.89, "c": 15.142}, "sites": [["Rb", "2d", "1/3", "2/3", 0.2531], ["Lu", "1a", 0, 0, 0], ["Sc", "1b", 0, 0, 0.5], ["S", "2d", "1/3", "2/3", 0.5906], ["S", "2d", "1/3", "2/3", 0.9029]], "relaxed_in": "r²SCAN+rVV10", "starting_structure": "a calculated one from the Open Quantum Materials Database"}, "values": {"conductivity_W_per_m_K": 4.2, "conductivity_by_axis_W_per_m_K": {"a": 5.2, "b": 5.2, "c": 2.3}, "isotopically_pure_conductivity_W_per_m_K": 4.3, "conductivity_in_100_nm_grains_W_per_m_K": 2.9, "conductivity_by_axis_within_one_100_nm_grain_W_per_m_K": {"a": 3.8, "b": 3.8, "c": 1.3}, "frequency_below_which_heat_is_carried_in_100_nm_grains_cm-1": {"50%": 75, "90%": 207}, "percent_of_heat_by_the_lowest_three_branches_in_100_nm_grains": 42, "lattice_thermal_diffusivity_mm2_per_s": 2.7, "isochoric_heat_capacity_MJ_per_m3_K": 1.56, "heat_carriers": {"median_free_path_nm": 22, "median_speed_km_per_s": 2.2, "median_lifetime_ps": 12, "percent_of_heat_capacity_that_carries_half_the_heat": 2.5}, "heat_carriers_along_the_best_direction": {"median_speed_km_per_s": 1.6, "median_lifetime_ps": 11, "percent_of_heat_capacity_that_carries_half_the_heat": 2.3}, "heat_carriers_along_the_worst_direction": {"median_speed_km_per_s": 1.7, "median_lifetime_ps": 23, "percent_of_heat_capacity_that_carries_half_the_heat": 0.26}, "frequency_below_which_heat_is_carried_cm-1": {"50%": 61, "90%": 163}, "percent_of_heat_by_frequency_cm-1": {"0 to 25": 14, "25 to 50": 27, "50 to 75": 21, "75 to 100": 14, "100 to 125": 7, "125 to 150": 4, "150 to 175": 3, "175 to 200": 1, "200 to 225": 1, "225 to 250": 3, "over 250": 3}, "percent_of_heat_by_branch": {"1": 17, "2": 16, "3": 22, "4": 6, "5": 6, "6": 4, "7 to 24": 29}, "modes_that_carry_the_most_heat": [{"branch": 3, "at": "q = (1/17, 0, 0)", "equivalent_wavevectors": 6, "frequency_cm-1": 27, "speed_km_per_s": 4.5, "lifetime_ps": 80, "percent_of_heat": 6.5}, {"branch": 1, "at": "q = (1/17, 0, 0)", "equivalent_wavevectors": 6, "frequency_cm-1": 16, "speed_km_per_s": 2.6, "lifetime_ps": 160, "percent_of_heat": 4.3}, {"branch": 3, "at": "q = (0, 0, 1/5)", "equivalent_wavevectors": 2, "frequency_cm-1": 21, "speed_km_per_s": 4.7, "lifetime_ps": 120, "percent_of_heat": 2.8}, {"branch": 2, "at": "q = (1/17, 0, 1/5)", "equivalent_wavevectors": 6, "frequency_cm-1": 20, "speed_km_per_s": 2.7, "lifetime_ps": 89, "percent_of_heat": 2.1}, {"branch": 2, "at": "q = (0, 1/17, 1/5)", "equivalent_wavevectors": 6, "frequency_cm-1": 20, "speed_km_per_s": 2.7, "lifetime_ps": 84, "percent_of_heat": 2.0}, {"branch": 3, "at": "q = (1/17, 1/17, 0)", "equivalent_wavevectors": 6, "frequency_cm-1": 45, "speed_km_per_s": 3.8, "lifetime_ps": 32, "percent_of_heat": 1.4}, {"branch": 3, "at": "q = (0, 1/17, 1/5)", "equivalent_wavevectors": 6, "frequency_cm-1": 33, "speed_km_per_s": 4.0, "lifetime_ps": 24, "percent_of_heat": 1.3}, {"branch": 3, "at": "q = (1/17, 0, 1/5)", "equivalent_wavevectors": 6, "frequency_cm-1": 34, "speed_km_per_s": 4.1, "lifetime_ps": 22, "percent_of_heat": 1.3}], "heat_capacity_weighted_anharmonic_linewidth_percent_of_frequency": 1.5, "cubic_forces_at_classical_thermal_displacements_percent_of_harmonic": 19, "four_phonon_percent_of_heat_carrying_phonons_scattering": 8, "tunnelling_percent_of_conductivity": 2}, "ground_state": {"method": "r²SCAN+rVV10", "program": "dft", "energy_above_hull_meV_per_atom": 4, "magnetic_order": "none"}, "notes_on_the_results": {"notes": ["The conductivity would be 10% higher without four-phonon scattering, and 5% lower in the relaxation-time approximation.", "Our own correction for the longest sound waves, which phono3py's mesh samples poorly, gives 10% of the conductivity.", "The grains' walls are taken to scatter every phonon. The conductivity in grains includes 0.10 W/(m K) of tunnelling, which was calculated again with the walls' scattering added to the modes' widths. The values by axis within one grain include tunnelling.", "By the fitted force constants, the lowest optical mode at Γ is 49 cm⁻¹, moving the atoms mostly perpendicular to c, with 41% of its kinetic energy on Lu, 31% on S (23% on S1) and 20% on Sc; and the lowest mode of the waves that double the cell, at A, is 26 cm⁻¹, moving the atoms mostly perpendicular to c, with 61% of its kinetic energy on Lu, 20% on Rb and 19% on S (19% on S2). Under 40 cm⁻¹ the fit can be off by tens of cm⁻¹, and can hide a weak instability. A mode can be low because its atoms are heavy, so these shares needn't show which atom is held most loosely.", "A separate calculation of its harmonic spectrum, by frozen waves, found no imaginary mode at its own wavevectors."]}, "run_times": {"this_property": ["Drawing of randomly displaced supercells: 1 s on 4 vCPUs (AMD EPYC).", "r²SCAN+rVV10 single point, 98 runs: from 5 s (40 atoms, 5 k-points) to 25 s (40 atoms, 24 k-points) on 16 vCPUs, summing to 19 min.", "r²SCAN+rVV10 single point, 14 runs (24 atoms): from 15 s (9 k-points) to 29 s (10 k-points) on 4 vCPUs (Intel Xeon), summing to 5.7 min.", "r²SCAN DFPT permittivity and Born charges with their ground state (8 atoms, 98 k-points, further k-points of its own for the field's response): 21 s on 16 vCPUs (Intel Xeon).", "phono3py and FourPhonon, phonon Boltzmann transport with three-phonon scattering and randomly sampled four-phonon processes, after a fit of force constants to given forces (8 atoms, 1,445 three-phonon q-points): 6.3 min on 16 vCPUs (AMD EPYC).", "Together these used 7.3 vCPU-hours."]}}